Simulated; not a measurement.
{"conductor": "HfN (rock salt)", "space_group": "Fm-3m (225)", "shape": "a free-standing wire along [110]", "atoms_in_the_bare_cut's_repeat": "Hf4N4", "nominal_diameter_nm_at_r²SCAN's_lattice": 0.6, "series": ["The wires of HfN (rock salt) along [110]"], "about": "The ballistic conductance counts the channels that are open along the current, with the atoms at rest. It's the most that this perfect periodic structure could pass, with ideal contacts, and isn't a resistivity: a real line conducts far less once it's longer than a mean free path, and roughness can scatter its surface's states most.", "method": "Plane-wave PAW DFT in VASP, in r²SCAN, PBEsol and RPBE, at 450 eV, with the datasets N and Hf_pv, about 11 Å of vacuum and no dipole correction. The structure is r²SCAN's, and in PBEsol and RPBE it's scaled evenly to that method's own bulk volume, without being relaxed again. The self-consistent run, which gives the work function, has a Gaussian smearing of 0.06 eV, and k-points that span 60 Å or more. In its fixed potential we took the bands and their slopes at 74 k-points in r²SCAN, on a mesh that is 10 times as fine near the Fermi level. Our own script then continued each level linearly across its cell of that mesh, found the chemical potential at 300 K, and averaged the number of open channels over the electrons' energies. The bulk's values are calculated likewise, along the same direction. The nominal diameter and cross-section are those of a cylinder that holds the conductor's atoms at the bulk's mean volume for an atom. The excess energy is at 0 K, over as much of the bulk crystal as its atoms make. 1 fΩ m² is 10⁻¹⁵ Ω m², and one quantum is 77.5 µS.", "structure_found_by": "Of the round cuts of about this diameter through the crystal, we took the one that breaks the fewest bonds for its girth and keeps near the formula, by a count of bonds and not by DFT. It keeps r²SCAN's bulk lattice along its axis, in the shortest repeat. PBEsol relaxed all its atoms, both as cut and from a shaken start with no symmetry. The shaken one ended no lower, to within 5 meV, so r²SCAN then relaxed the other. Longer repeats and other packings weren't searched, so it needn't be the lowest form, and a real wire might reconstruct or break up. r²SCAN's relaxation has 0.1 eV of smearing, and k-points that span 80 Å or more. With those it also tried a start with parallel moments and one with mixed signs. The cell is 0.123 eV lower with moments, so it was relaxed again with them. r²SCAN's final run at that structure had a largest moment of 0.34 μB and a conductance along [110] of 0.409 per fΩ m². It started from the relaxation's moments on the atoms, which needn't restart the relaxation's state. Another start ended 29 meV lower, with a largest moment of 0.50 μB and a conductance along [110] of 0.338 per fΩ m². On k-points that span 150 Å, a new start gained 26.3 meV at best. We then relaxed it once more, from that other start, with those k-points and the final run's smearing, and with each stage taking the last one's density. It then lay 29 meV below the first of those two states. The results are all at this last structure, where the other methods start from its moments, and take a start from larger ones only if it ends over 3 meV lower. Another magnetic order may be lower still.", "tests": "Our sums gave free electrons' exact conductance within 1% in one, two and three dimensions, but they can miscount at a node or a small gap, usually upwards, unless the mesh there is very fine. Several metals' bulk conductances are within about 1% of those that a second code, our DFT code, gave by another method, and CoSi's and CuAl2's within 3%. A finer mesh moved most tested bulks' by at most about 1%. In six wires, of Cu, Ru, Mo, NiAl, CoSi and NbAs, a cutoff of 600 eV, 5 Å more vacuum or denser k-points in the self-consistent run moved r²SCAN's conductance by at most 1.3%, its excess energy by 0.2% and its work function by 0.09 eV (2%). Two other settings matter more. ", "lab_check": "The conductance hasn't been checked against measurements. The work functions missed our check, on 24 clean faces of ten elements, in films of 1.5 nm or more, against Derry, Kern and Worth's recommended values (as arXiv:1902.07811 quotes them). On average r²SCAN's were 0.28 eV (5.9%) off, PBEsol's 0.20 eV (4.2%) and RPBE's 0.41 eV (8.7%), mostly too low, where our mark was 5%. Their changes between faces were 38 to 43% off, against a mark of 35%, though about 89% had the right sign.", "doubts": ["Some of these results are doubtful; see the notes after them."], "results": {"r²SCAN": {"ballistic_conductance_along": {"[110]": {"in_quanta_of_2e2_over_h": 1.04, "per_area_of_the_cross_section_per_fOhm_m2": 0.28, "the_bulk's_per_fOhm_m2": 1.15, "over_the_bulk's": 0.243, "quanta_with_the_chemical_potential_shifted_by_eV": {"-0.2": 1.48, "-0.1": 1.31, "+0.1": 1.35, "+0.2": 1.97}, "percent_in_the_up_spin": 52, "conductivity_over_the_bulk's_if_all_states_had_one_lifetime": 0.123}}, "density_of_states_at_the_chemical_potential_per_eV_and_atom_of_the_conductor": 0.112, "the_bulk's_density_of_states": 0.293, "work_function_eV": 3.37, "excess_energy_eV_per_atom": 1.219, "excess_energy_per_nominal_surface_J_m2": 2.58, "moments_in_the_atoms'_spheres_muB": {"least": -0.46, "most": 0.51, "sum": 0.47}}, "PBEsol": {"lengths_scaled_by": 0.9955, "ballistic_conductance_along": {"[110]": {"in_quanta_of_2e2_over_h": 1.29, "per_area_of_the_cross_section_per_fOhm_m2": 0.35, "the_bulk's_per_fOhm_m2": 1.17, "over_the_bulk's": 0.299, "quanta_with_the_chemical_potential_shifted_by_eV": {"-0.2": 1.59, "-0.1": 1.5, "+0.1": 1.38, "+0.2": 2.73}, "percent_in_the_up_spin": 61, "conductivity_over_the_bulk's_if_all_states_had_one_lifetime": 0.127}}, "density_of_states_at_the_chemical_potential_per_eV_and_atom_of_the_conductor": 0.198, "the_bulk's_density_of_states": 0.297, "work_function_eV": 3.54, "excess_energy_eV_per_atom": 1.321, "excess_energy_per_nominal_surface_J_m2": 2.82, "moments_in_the_atoms'_spheres_muB": {"least": -0.39, "most": 0.46, "sum": 0.47}}, "RPBE": {"lengths_scaled_by": 1.0108, "ballistic_conductance_along": {"[110]": {"in_quanta_of_2e2_over_h": 1.31, "per_area_of_the_cross_section_per_fOhm_m2": 0.345, "the_bulk's_per_fOhm_m2": 1.13, "over_the_bulk's": 0.305, "quanta_with_the_chemical_potential_shifted_by_eV": {"-0.2": 1.49, "-0.1": 1.49, "+0.1": 2.08, "+0.2": 3.28}, "percent_in_the_up_spin": 56, "conductivity_over_the_bulk's_if_all_states_had_one_lifetime": 0.127}}, "density_of_states_at_the_chemical_potential_per_eV_and_atom_of_the_conductor": 0.275, "the_bulk's_density_of_states": 0.315, "work_function_eV": 3.37, "excess_energy_eV_per_atom": 1.036, "excess_energy_per_nominal_surface_J_m2": 2.15, "moments_in_the_atoms'_spheres_muB": {"least": -0.4, "most": 0.47, "sum": 0.48}}, "PBEsol+SOC": {"no_result": "It's magnetic in PBEsol, and we added spin–orbit coupling only where there are no moments."}}, "agreement_on_the_conductance_per_area": {"[110]": {"range_across_methods_as_percent_of_their_mean": 22, "it_is": "below the bulk's in every method"}}, "inside_the_wire": {"about": "In r²SCAN. The shares of the conductance along [110] weigh each state by its projections on the atoms' spheres, which favour d orbitals.", "a_bond_joins_atoms_of_the_ideal_cut_within_A": 2.7, "percent_of_the_bulk's_bonds_lost": 33, "mean_change_in_a_bond's_length_percent": -4.5, "widest_distance_across_between_nuclei_A": 5.0, "percent_of_atoms_that_lost_a_bond": 100, "percent_of_the_conductance_on_those": 100}, "structure_in_r²SCAN": {"repeat_A": [[3.1866, 0.0, 0.0]], "currents'_directions": {"[110]": [1.0, 0.0, 0.0]}, "atoms_A": [["N", 1.593, 2.789, 7.127], ["Hf", 0.0, 3.62, 5.703], ["Hf", 1.593, 4.531, 8.42], ["N", 0.0, 5.388, 7.001], ["Hf", 0.0, 1.946, 8.325], ["N", 1.593, 4.563, 4.741], ["Hf", 1.593, 6.199, 5.77], ["N", 0.0, 3.566, 9.377]], "their_moments_muB": [0.0, 0.26, 0.19, -0.04, 0.51, 0.02, -0.46, -0.01]}, "notes_on_the_results": {"doubts": ["It has moments in r²SCAN, unlike the bulk in these runs. r²SCAN tends to overestimate a metal's moments, so they may be too large or spurious.", "In r²SCAN two starts ended in different states of the spins, and this is the lowest that we found.", "In RPBE the conductance changes by over half within 0.1 eV of the chemical potential, so a small error in the levels would move it much."]}, "run_times": ["r²SCAN relaxation of a bulk crystal, in VASP, 2 runs (2 atoms): 39 to 47 s each on 16 vCPUs (AMD EPYC, Intel Xeon).", "r²SCAN bands of a bulk crystal, in VASP (2 atoms): 215 s on 16 vCPUs (AMD EPYC).", "PBEsol relaxation of a bulk crystal, in VASP, 2 runs (2 atoms): 14 to 15 s each on 16 vCPUs (AMD EPYC, Intel Xeon).", "PBEsol bands of a bulk crystal, in VASP (2 atoms): 119 s on 16 vCPUs (AMD EPYC).", "RPBE relaxation of a bulk crystal, in VASP, 2 runs (2 atoms): 7 to 13 s each on 16 vCPUs (AMD EPYC).", "RPBE bands of a bulk crystal, in VASP (2 atoms): 96 s on 16 vCPUs (Intel Xeon).", "PBEsol bands with spin–orbit coupling of a bulk crystal, in VASP (2 atoms): 427 s on 16 vCPUs (Intel Xeon).", "PBEsol relaxation of a wire, in VASP, 2 runs (8 atoms): 81 to 130 s each on 16 vCPUs (AMD EPYC, Intel Xeon).", "r²SCAN relaxation of a wire, in VASP, 2 runs (8 atoms): 387 to 475 s each on 16 vCPUs (AMD EPYC, Intel Xeon).", "r²SCAN single point of a wire, in VASP, 8 runs (8 atoms): 238 to 558 s each on 16 vCPUs (AMD EPYC, Intel Xeon).", "r²SCAN relaxation of a wire, in VASP, which ended unfinished (8 atoms): 1,462 s on 16 vCPUs (AMD EPYC).", "r²SCAN bands of a wire, in VASP, 2 runs (8 atoms): 914 to 1,068 s each on 16 vCPUs (AMD EPYC, Intel Xeon).", "r²SCAN single point of a bulk crystal, in VASP (2 atoms): 72 s on 16 vCPUs (Intel Xeon).", "PBEsol bands of a wire, in VASP, 2 runs (8 atoms): 450 to 647 s each on 16 vCPUs (AMD EPYC, Intel Xeon).", "PBEsol single point of a wire, in VASP, 2 runs (8 atoms): 103 to 112 s each on 16 vCPUs (AMD EPYC).", "PBEsol single point of a bulk crystal, in VASP (2 atoms): 35 s on 16 vCPUs (AMD EPYC).", "RPBE bands of a wire, in VASP, 3 runs (8 atoms): 467 to 551 s each on 16 vCPUs (AMD EPYC, Intel Xeon).", "RPBE single point of a wire, in VASP, 2 runs (8 atoms): 121 to 137 s each on 16 vCPUs (AMD EPYC).", "RPBE single point of a bulk crystal, in VASP (2 atoms): 36 s on 16 vCPUs (Intel Xeon).", "r²SCAN relaxation and then bands of a wire, in VASP (8 atoms): 2,683 s on 16 vCPUs (AMD EPYC)."]}